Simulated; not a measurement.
{"material": "amorphous In₅₂Ga₃₆Sn₁₂ oxide", "family": "amorphous oxide semiconductors", "design": {"base": "In", "second": "Sn", "second_percent": 12, "third": "Ga", "third_percent": 36, "fourth": null, "fourth_percent": 0}, "nominal_atomic_percent": {"Ga": 14.06, "In": 20.31, "O": 60.94, "Sn": 4.69}, "method": "One cell of this glass, which learned potentials quenched from the melt and DFT then relaxed. One cell's values scatter about the glass's. Springs kept the hot anions from pairing. So fast a quench leaves more disorder than a real glass has, and the composition may really crystallise or unmix. VASP then calculated the cells in r²SCAN+rVV10 at one k-point, without spin. A cell counts as relaxed if no force is over 0.15 eV/Å. A learned potential proposes how the ions follow a strain or a field, and directions in which it slides are pinned. That can leave one cell's modulus a fifth too high. The moduli are Voigt's averages, an upper bound. Neighbours are counted within 1.32 times the cation's usual distance to its three nearest anions, and their means are over the cations. The mean bond length averages each kind of bond's median. The formation energy is from the elements' crystals and molecules, whose runs had their own cutoff and k-meshes, with no correction. The electrons' responses are plain r²SCAN's. ε∞ is from our DFT code, by perturbation theory on a 3×3×3 mesh, with the cells as VASP had relaxed them. The ions' part of κ is VASP's, with Born charges from a finite field at one k-point. The spectrum is VASP's, of independent electrons on a 3×3×3 mesh, with the empty bands raised by HSE06's shift. Tauc's line is fitted where α is 30,000 to 200,000 per cm, and no gap is given where it ends well below the cells' lowest transitions. The index is at 633 nm, from our DFT code's ε∞, with that spectrum's dispersion.", "check_against_measurements": {"summary": "Against measurements on dense films and bulk glasses of oxides and oxynitrides, this method's mean error, and its root-mean-square error in a change, were: density 1% low and 5% (45 cases); Young's modulus 18% low and 21% (29 cases); index 1% high and 3% (34 cases); dielectric constant κ 3% low and 37% (76 cases); Tauc gap 13% low and 23% (31 cases, and 1 with no value). Over amorphous materials of all sorts, they were 1% high and 2% for 50 bond lengths, and 1% high and 13% for 53 coordination numbers. No formation energy or thermal conductivity was compared. Those cases had ε∞ from VASP's finite field at one k-point, so the index and κ with our DFT code's ε∞ haven't been compared with measurements.", "properties": {"density": {"bar": "met", "least_change_taken_as_resolved": "12%"}, "Young's modulus": {"bar": "missed, with an error in a change of 21% (23% among films), against a bar of 11% and 64% for predicting no change", "least_change_taken_as_resolved": "26%"}, "refractive index": {"bar": "missed, with an error in a change of 4.1% among films, against a bar of 3.5% and 19% for predicting no change", "least_change_taken_as_resolved": "7%"}, "dielectric constant κ": {"bar": "missed, with an error in a change of 37% (45% among films), against a bar of 15% and 90% for predicting no change", "least_change_taken_as_resolved": "57%"}, "mean bond length": {"bar": "missed, with an error in a change of 2.7% among films, against a bar of 2% and 22% for predicting no change", "least_change_taken_as_resolved": "4%"}, "mean coordination number": {"bar": "missed, with an error in a change of 13% (15% among films), against a bar of 10% and 69% for predicting no change", "least_change_taken_as_resolved": "17%"}}}, "atoms_in_the_cell": {"Ga": 14, "In": 20, "O": 61, "Sn": 5}, "density_g_per_cm3": 6.244, "youngs_modulus_gpa": 118.648, "mean_coordination": 5.205, "mean_bond_length_angstrom": 2.053, "formation_energy_ev_per_atom": -1.865, "static_dielectric_constant": 14.423, "refractive_index": 2.075, "bulk_modulus_gpa": 101.464, "shear_modulus_gpa": 45.455, "electronic_dielectric_constant": 4.103, "hse06_gap_between_levels_at_gamma_ev": 2.563, "failures": [], "structure_from_the_learned_potential": {"cubic_cell_side_angstrom": 10.899, "positions_angstrom": {"Ga": [[6.939, 2.524, 3.889], [2.068, 10.84, 2.443], [3.164, 0.63, 10.615], [9.189, 1.651, 10.339], [5.168, 10.643, 8.116], [1.962, 6.983, 5.47], [9.655, 4.784, 7.62], [5.522, 6.364, 0.509], [9.569, 7.668, 5.438], [9.701, 7.176, 9.973], [6.978, 8.315, 7.139], [1.434, 3.965, 6.515], [7.21, 3.97, 1.29], [3.819, 2.875, 8.391]], "In": [[7.454, 10.154, 4.475], [2.173, 10.334, 7.824], [3.992, 3.246, 1.609], [10.451, 4.708, 0.978], [4.279, 3.492, 5.276], [4.274, 6.14, 3.201], [0.356, 10.157, 4.7], [1.079, 7.593, 2.504], [8.132, 7.092, 2.389], [2.33, 5.535, 10.623], [0.118, 10.078, 10.761], [6.858, 5.109, 8.898], [4.159, 6.267, 7.386], [7.207, 2.023, 7.187], [9.494, 10.307, 7.717], [9.504, 1.326, 2.344], [7.053, 5.388, 5.573], [9.89, 4.826, 4.164], [7.253, 8.939, 10.508], [6.317, 1.688, 10.555]], "O": [[10.496, 0.815, 9.075], [0.255, 6.171, 10.537], [2.925, 2.874, 6.655], [3.421, 10.219, 1.162], [3.544, 6.868, 9.341], [4.423, 8.269, 3.322], [6.297, 10.622, 0.466], [0.459, 0.948, 3.354], [0.125, 3.52, 7.738], [2.555, 1.327, 8.735], [10.392, 6.285, 2.698], [8.952, 5.841, 8.923], [2.196, 5.628, 6.689], [6.551, 9.479, 8.522], [5.298, 10.766, 3.763], [5.354, 1.591, 8.311], [2.401, 10.05, 4.156], [2.303, 6.486, 3.749], [8.247, 6.733, 4.48], [8.047, 2.309, 0.931], [8.08, 0.306, 6.471], [7.886, 4.052, 7.264], [9.438, 0.22, 0.629], [9.382, 9.345, 4.427], [0.486, 7.963, 5.078], [1.409, 1.006, 0.162], [7.993, 3.987, 4.343], [5.989, 2.404, 5.46], [8.789, 8.361, 6.964], [0.755, 9.549, 1.892], [4.098, 5.263, 0.954], [6.127, 9.044, 5.698], [8.486, 5.198, 1.366], [3.989, 10.186, 9.485], [10.026, 5.737, 6.09], [1.643, 4.075, 1.336], [6.187, 6.099, 2.226], [10.313, 3.3, 2.621], [7.832, 1.467, 9.143], [6.612, 6.81, 10.042], [3.322, 3.961, 3.519], [5.005, 5.457, 5.15], [5.965, 3.164, 2.456], [2.414, 3.801, 9.392], [2.39, 7.333, 0.917], [10.287, 3.159, 10.413], [2.821, 1.656, 2.521], [4.287, 2.054, 10.838], [3.378, 7.954, 6.207], [7.192, 9.01, 2.616], [8.018, 1.103, 3.694], [8.787, 7.875, 0.558], [3.952, 10.54, 6.718], [0.464, 10.45, 6.734], [0.737, 3.724, 4.832], [6.336, 3.928, 10.548], [9.626, 9.014, 9.426], [4.938, 4.353, 7.963], [6.36, 6.58, 7.247], [5.099, 8.233, 0.549], [1.613, 9.213, 9.544]], "Sn": [[4.215, 9.441, 4.979], [5.352, 9.639, 2.062], [1.414, 2.972, 3.088], [0.932, 2.376, 9.431], [3.287, 8.526, 10.516]]}}, "structure_relaxed_by_dft": {"cubic_cell_side_angstrom": 10.88, "positions_angstrom": {"Ga": [[6.894, 2.483, 3.864], [2.073, 10.825, 2.433], [3.149, 0.619, 10.574], [9.157, 1.665, 10.327], [5.179, 10.619, 8.105], [1.949, 6.956, 5.474], [9.636, 4.758, 7.598], [5.544, 6.376, 0.491], [9.558, 7.641, 5.419], [9.682, 7.14, 9.969], [6.978, 8.302, 7.158], [1.436, 3.942, 6.517], [7.161, 4.035, 1.339], [3.825, 2.866, 8.391]], "In": [[7.442, 10.118, 4.462], [2.173, 10.282, 7.795], [3.945, 3.265, 1.568], [10.449, 4.705, 0.978], [4.251, 3.465, 5.233], [4.272, 6.125, 3.181], [0.352, 10.143, 4.68], [1.068, 7.59, 2.536], [8.143, 7.071, 2.388], [2.335, 5.531, 10.585], [0.088, 10.04, 10.763], [6.846, 5.139, 8.895], [4.155, 6.252, 7.363], [7.177, 2.032, 7.175], [9.459, 10.306, 7.697], [9.481, 1.326, 2.33], [7.016, 5.368, 5.556], [9.865, 4.786, 4.165], [7.395, 9.012, 10.529], [6.301, 1.725, 10.569]], "O": [[10.461, 0.808, 9.069], [0.272, 6.113, 10.452], [2.934, 2.856, 6.649], [3.415, 10.201, 1.154], [3.563, 6.863, 9.324], [4.439, 8.242, 3.326], [6.279, 10.62, 0.46], [0.46, 0.957, 3.345], [0.115, 3.479, 7.727], [2.531, 1.303, 8.715], [10.39, 6.24, 2.708], [8.931, 5.824, 8.896], [2.182, 5.615, 6.712], [6.585, 9.489, 8.535], [5.302, 10.744, 3.751], [5.339, 1.594, 8.298], [2.406, 10.031, 4.149], [2.309, 6.469, 3.748], [8.217, 6.711, 4.476], [8.023, 2.347, 0.946], [8.059, 0.324, 6.444], [7.864, 4.053, 7.233], [9.361, 0.193, 0.624], [9.361, 9.317, 4.391], [0.49, 7.948, 5.029], [1.39, 0.993, 0.185], [7.944, 3.976, 4.286], [5.962, 2.394, 5.452], [8.792, 8.348, 6.946], [0.74, 9.542, 1.905], [4.09, 5.291, 0.944], [6.12, 9.018, 5.701], [8.49, 5.222, 1.307], [3.969, 10.14, 9.446], [10.043, 5.724, 6.075], [1.663, 4.033, 1.314], [6.211, 6.011, 2.216], [10.296, 3.291, 2.607], [7.797, 1.501, 9.129], [6.707, 6.868, 10.064], [3.302, 3.971, 3.498], [4.968, 5.446, 5.154], [5.906, 3.123, 2.434], [2.407, 3.791, 9.368], [2.329, 7.326, 0.908], [10.275, 3.157, 10.407], [2.844, 1.652, 2.528], [4.263, 2.064, 10.783], [3.36, 7.949, 6.211], [7.179, 8.972, 2.578], [7.998, 1.076, 3.669], [8.912, 7.899, 0.629], [3.957, 10.526, 6.699], [0.454, 10.408, 6.719], [0.746, 3.7, 4.827], [6.297, 3.977, 10.552], [9.524, 9.008, 9.416], [4.942, 4.357, 7.979], [6.348, 6.568, 7.248], [5.051, 8.205, 0.57], [1.583, 9.198, 9.538]], "Sn": [[4.213, 9.423, 4.975], [5.341, 9.619, 2.044], [1.411, 2.951, 3.081], [0.927, 2.361, 9.42], [3.268, 8.506, 10.506]]}}, "run_times": ["r²SCAN response to a field in our DFT code, 4 runs (97 to 100 atoms): 27 to 31 s each on one H100."]}